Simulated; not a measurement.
{"formula": "Cs2K2OCl2", "space_group": "I4/mmm", "property": "band gap", "method": {"name": "HSE06, without phonons or spin–orbit coupling, but for the values that name the coupling", "program": "dft", "known_error": "In our tests on 150 semiconductors to which it gave 1 to 4 eV, HSE06 missed the measured gap by 0.3 eV on average, and was up to about 1 eV too narrow in ionic ones."}, "structure": {"cell": {"a": 5.125, "c": 17.082}, "sites": [["Cs", "4e", 0, 0, 0.1597], ["K", "4c", 0, 0.5, 0], ["O", "2a", 0, 0, 0], ["Cl", "4e", 0, 0, 0.3731]], "relaxed_in": "r²SCAN+rVV10", "starting_structure": "a calculated one, made by putting other elements into a structure from the Materials Project or the Crystallography Open Database and relaxing it with the learned potential PET-OMat"}, "values": {"band_gap_eV": 2.53, "gap_type": "direct", "valence_top_at": "Γ", "conduction_bottom_at": "Γ", "least_direct_gap_eV": 2.53, "band_gap_with_spin_orbit_eV": 2.53}, "ground_state": {"method": "r²SCAN+rVV10", "program": "dft", "energy_above_hull_meV_per_atom": 8, "band_gap_eV": 1.62, "magnetic_order": "none"}, "notes_on_the_results": {"notes": ["Spin–orbit coupling doesn't change the gap in r²SCAN on this structure, and so is taken not to change HSE06's."]}, "run_times": {"this_property": ["HSE06 single point with band energies (7 atoms, 75 k-points, bands at 4 k-points): 13 s on 16 vCPUs (AMD EPYC).", "r²SCAN single point, 2 runs (7 atoms): 6 s (75 k-points) and 10 s (200 k-points) on 4 vCPUs (AMD EPYC).", "r²SCAN single point with band energies, 2 runs (7 atoms, 75 k-points): 4 s (bands at 4 k-points) and 8 s (bands at 49 k-points) on 4 vCPUs (AMD EPYC).", "r²SCAN+SOC single point with band energies (7 atoms, 75 k-points, with a search for the band edges over many further k-points): 7 s on 16 vCPUs (AMD EPYC).", "Together these used 7.2 vCPU-minutes.", "Of these, the runs added for a study of the band edges with spin–orbit coupling (methods run: r²SCAN, r²SCAN+SOC) used 3.7 vCPU-minutes.", "A calculation may also rest on runs that weren't added for it."]}}